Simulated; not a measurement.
{"formula": "Ca2AgBiS4", "space_group": "Fmm2", "property": "point defect", "of": {"defect": "Li on Ca's site"}, "method": {"name": "HSE06 supercell at one k-point, with the atoms held where r²SCAN left them after a search in PBEsol, and corrected for its size", "program": "VASP 6.6.1, with our DFT code for the band gap and the permittivities, and pydefect 0.10.1 for the correction", "known_error": "Only two deep acceptors' levels were checked, which were 0.06 and 0.13 eV deeper than measured; it binds localised holes less deeply than our study in r²SCAN, by up to 2 eV in the widest gaps."}, "notes": ["Charges from +3 to −1 were calculated, in a supercell of 48 atoms whose images lie 10.6 Å apart. There, at one mean-value k-point, away from Γ, VASP relaxed 18 defect structures with PBEsol, and then, with r²SCAN, the best at each charge that the defect held. A relaxation stops, often at its first step in the second functional, once it is predicted to gain under 4 meV more in the first or 8 meV in the second, and that gain is counted. One that runs out of steps may have up to 50 meV left. The size correction (after Kumagai and Oba) uses a static permittivity of 26 to 71 by axis.", "Only the nearest neighbours are listed, so longer bonds may be left out.", "A shallow level's depth isn't the hybrid's own, since the model takes its mass and permittivity from the study in r²SCAN.", "The remaining notes are on the crystal's structure and ground state.", "The ground state's two gaps alone don't show whether spin–orbit coupling has inverted the bands.", "r²SCAN puts Cu's and Ag's filled d levels too high, so such a compound's gap is typically 0.6 to 1.1 eV too narrow, and can close.", "With spin–orbit coupling a gap in r²SCAN is usually too narrow, unless the bands are inverted, so it needn't be nearer the real one than the gap without."], "caution": "Some of these results are doubtful; see the notes after them.", "structure": {"cell": {"a": 8.003, "b": 11.466, "c": 8.03}, "sites": [["Ag", "4a", 0, 0, 0], ["Ca", "8b", 0.25, 0.25, 0.2178], ["Bi", "4a", 0, 0, 0.4846], ["S", "8c", 0, 0.2459, 0.4687], ["S", "8d", 0.2394, 0, 0.7117]], "relaxed_in": "r²SCAN", "starting_structure": "a calculated one from the Alexandria database"}, "values": {"host_band_gap_eV": 1.31, "stable_charges": [0, -1], "further_charges_may_be_stable": true, "transition_levels": [{"charges": "0/-1", "above_valence_band_eV": 0.0, "below_conduction_band_eV": 1.31, "kind": "shallow acceptor"}]}, "ground_state": {"method": "r²SCAN", "program": "our DFT code", "energy_above_hull_meV_per_atom": 13, "magnetic_order": "none"}, "notes_on_the_results": {"notes": ["VASP then ran HSE06 on three of the defect's structures and on the perfect cell, with the atoms held. Those are the states that were stable in r²SCAN or might become so, and the hybrid hasn't tested any other charge. The valence-band top is the perfect cell's highest level, moved by r²SCAN's step from its k-point to the true top, and the gap of 1.3 eV is HSE06's by our DFT code. These values leave out spin–orbit coupling, which narrows the ground state's gap by 0.68 eV.", "As the Fermi level rises through the gap, the defect's charge goes from 0 to −1. (0/−1) is shallow: no deeper state of its hole was found, and a hydrogen-like model with a calculated band mass of 0.57 free-electron masses binds it by under 0.01 eV. No positive state was found to be stable in the gap (but no starting structure put a second hole into the first one's distortion).", "Counting from the valence-band top, the study from r²SCAN's energies, in the same gap, has (0/−1) at 0.20 eV. That study's energy at a charge of 0 isn't plain r²SCAN's, whose self-interaction tends to spread a carrier. The trapped hole's energy is taken from its orbital, as calculated in the same structure without that carrier.", "At a charge of −1, it has 6 S at 2.73 to 2.99 Å, where Ca had 6 S at 2.83 to 2.87 Å.", "At a charge of +3 at least one starting structure didn't settle, or rearranged the whole cell, and is left out."]}, "run_times": {"this_property": ["Our DFT code, r²SCAN single point (8 atoms, 4×4×4 k-mesh): 14 s on 4 vCPUs (AMD EPYC).", "Our DFT code, HSE06 single point with band energies (8 atoms, 75 k-points, bands at 7 k-points): 79 s on 16 vCPUs (AMD EPYC).", "Our DFT code, HSE06 single point (8 atoms, 75 k-points): 37 s on 16 vCPUs (AMD EPYC).", "Our DFT code, r²SCAN single point with band energies (8 atoms, 5×5×5 k-mesh, bands at 4 k-points): 10 s on 4 vCPUs (AMD EPYC).", "Our DFT code, r²SCAN DFPT Γ-point phonons, permittivity and Born charges with their ground state (8 atoms, 128 k-points, 9×9×9 k-mesh for the density and further k-points of its own for the field's response): 2.1 min on 16 vCPUs (AMD EPYC).", "Our DFT code, r²SCAN DFPT Γ-point phonons with their ground state (8 atoms, 432 k-points): 50 s on 16 vCPUs (AMD EPYC).", "pydefect, finite-size charge corrections, 35 runs: 2 to 5 s each on 4 vCPUs, summing to 95 s.", "Its runs, timed or not, include those on the perfect crystal, and the semilocal search for the defect's structures."]}}